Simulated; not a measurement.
{"conductor": "Mo (bcc)", "boundary": "Σ53 (950)[001] symmetric tilt boundary", "disorientation_deg": 31.9, "series": ["The resistance of grain boundaries in Mo (bcc): symmetric tilt about [001]", "The resistance of the Σ53 (950)[001] symmetric tilt boundary in cubic conductors"], "method": "Landauer transmission at zero bias between two semi-infinite perfect crystals, from plane-wave PAW DFT in our DFT code, in r²SCAN, PBEsol and LAK (the meta-GGA of Lebeda, Aschebrock and Kümmel), all on one structure. The junction's potential comes from a slab of 161 atoms, with about 15 Å or more of each crystal, k-points that span 38 Å or more, a Gaussian smearing of 0.1 eV and no search for lower electronic states. Each crystal's potential comes from a bulk run of its own. The plane waves fade out smoothly around 450 eV in r²SCAN, 300 eV in PBEsol and 570 eV in LAK. The conductance per area, G, is averaged over the electrons' energies at 300 K, with the atoms at rest, and is summed over 1,097 inequivalent k-points in r²SCAN, which the program refined. With G₁ and G₂ the perfect crystals' ballistic conductances, the specific resistance is 1/G − (1/G₁ + 1/G₂)/2, a formula that takes the arriving electrons' directions to be randomised. 1 fΩ m² is 10⁻¹⁵ Ω m². In r²SCAN, PBEsol and LAK we left out the program's second self-consistent run, at 300 K and on refined k-points.", "structure_found_by": "The clean boundary is flat, ordered and at 0 K. 567 trials on interatomic potentials, ranked by the learned potential PET-MAD, proposed its forms. r²SCAN relaxed the best in a periodic bicrystal, whose boundaries are about 13 Å apart, and this is the lowest that ended soundly, or the simplest that ties with it. It was then set between two perfect crystals at r²SCAN's lattice, which were held at the offset of that bicrystal's grains, and r²SCAN relaxed the 20 Å between them again, in a slab with about 7 Å or more of each.", "tests": "On 15 ordered grain boundaries in 11 conductors, 25 Å of each crystal in the slab changed the resistance by at most 0.5%. Relaxing a region about 10 Å thicker around each of those boundaries changed its resistance by at most 2%. As a second code, SIESTA with TBtrans repeated 200 of our smaller ordered boundaries in PBEsol, on the same structures and by the same formula. Of those, 95 had a guest, and 183 were drawn at random. It gave no result on 2 more. Our DFT code's whole resistance differed from SIESTA's by a median 1.3%, and by at most 20%.", "lab_check": "This method missed its lab check. As a share of what measured polycrystals show for each boundary crossed, which is itself uncertain by up to twofold, the median resistance of clean coincidence boundaries was about 90% in Al, 20% in Cu and 20% in Ni. Against less certain measurements it was about 50% in Au and 80% in Mo. Aluminium's coherent twin resisted 9 times as much as in its one measurement, in each of two programs. Earlier studies by this method missed too, as real boundaries in bulk metals resisted more than the calculated ones.", "results": {"r²SCAN": {"specific_resistance_fOhm_m2": 0.824, "conductance_per_fOhm_m2": 0.6045, "perfect_crystal's_ballistic_conductance_per_fOhm_m2": 1.2, "percent_of_channels_reflected": 49.8, "program's_estimate_of_the_k_sum's_error_in_the_conductance_percent": 0.8}, "PBEsol": {"specific_resistance_fOhm_m2": 0.785, "conductance_per_fOhm_m2": 0.6292, "perfect_crystal's_ballistic_conductance_per_fOhm_m2": 1.24, "percent_of_channels_reflected": 49.4, "program's_estimate_of_the_k_sum's_error_in_the_conductance_percent": 0.9}, "LAK": {"specific_resistance_fOhm_m2": 0.873, "conductance_per_fOhm_m2": 0.5764, "perfect_crystal's_ballistic_conductance_per_fOhm_m2": 1.16, "percent_of_channels_reflected": 50.3, "program's_estimate_of_the_k_sum's_error_in_the_conductance_percent": 0.9}}, "range_across_methods_as_percent_of_their_mean": 10.7, "resistivity_that_one_such_boundary_across_a_line_every_10_nm_would_add_uOhm_cm": {"r²SCAN": 8.24, "PBEsol": 7.85, "LAK": 8.73}, "copper_calculated_likewise": {"boundary": "Σ5 (210)[001] symmetric tilt boundary", "specific_resistance_fOhm_m2": {"r²SCAN": 0.142, "PBEsol": 0.14, "LAK": 0.146}, "this_boundary's_over_that": {"r²SCAN": 5.8, "PBEsol": 5.6, "LAK": 6.0}}, "the_boundary": {"about": "In r²SCAN, for the clean boundary in the periodic bicrystal. A bond joins atoms within 3.8 Å. An atom is disturbed if its neighbours lie, as a root mean square, over a tenth of the shortest bond from their places in either grain.", "lattice_constants_A": [3.151, 3.151, 3.151], "energy_J_m2": 2.231, "excess_volume_A3_per_A2": 0.25, "repeat's_area_A2": 51.1, "the_boundary's_plane_is": "no mirror or glide plane", "disturbed_atoms_per_nm2": 31.3, "net_bonds_missing_per_nm2": 7.8, "shortest_distances_A": {"bicrystal": {"Mo–Mo": 2.42}, "bulk": {"Mo–Mo": 2.73}}}, "its_electrons": {"method": "r²SCAN", "percent_reflected_at_0.15_eV_below_the_Fermi_level_at_it_and_0.15_eV_above": [49, 50, 51], "least_and_most_Bader_charge_e": {"between_the_crystals": {"Mo": [-0.09, 0.1]}, "in_the_lower_crystal": {"Mo": 0.01}}}, "structure": {"repeat_in_the_plane_A": [[3.1508, 0.0, 0.0], [-1.5754, 16.2196, 0.0]], "lower_crystal": {"fills_the_heights_below_A": 3.356, "vectors_A": [[3.1508, 0.0, 0.0], [-1.5754, 16.2196, 0.0], [0.0, -7.0387, 0.306]], "atoms_A": [["Mo", 1.077, 2.301, 6.569]]}, "atoms_between_A": [["Mo", 1.083, 7.803, 3.507], ["Mo", 1.071, 0.78, 3.821], ["Mo", -0.498, 9.943, 4.113], ["Mo", 2.651, 2.919, 4.436], ["Mo", 1.073, 12.092, 4.722], ["Mo", 1.082, 5.049, 5.051], ["Mo", -0.509, 14.252, 5.344], ["Mo", -0.487, 7.18, 5.652], ["Mo", 2.641, 0.179, 5.963], ["Mo", 1.092, 9.321, 6.247], ["Mo", 1.074, 2.311, 6.605], ["Mo", -0.502, 11.473, 6.85], ["Mo", 2.665, 4.436, 7.207], ["Mo", 1.055, 13.644, 7.451], ["Mo", 1.103, 6.557, 7.811], ["Mo", -0.537, 15.801, 8.118], ["Mo", -0.471, 8.707, 8.383], ["Mo", 2.621, 1.686, 8.746], ["Mo", 1.066, 10.849, 8.96], ["Mo", 1.084, 3.828, 9.378], ["Mo", -0.538, 13.045, 9.529], ["Mo", -0.401, 5.926, 9.991], ["Mo", 1.06, 15.195, 10.227], ["Mo", 1.201, 8.13, 10.483], ["Mo", 0.966, 1.035, 11.001], ["Mo", -0.551, 10.257, 11.144], ["Mo", 2.556, 3.175, 11.436], ["Mo", 0.967, 12.43, 11.519], ["Mo", -0.398, 14.716, 12.379], ["Mo", 1.445, 5.405, 12.369], ["Mo", -0.158, 7.604, 12.513], ["Mo", -0.833, 12.252, 13.547], ["Mo", 0.653, 2.967, 13.585], ["Mo", 0.728, 10.001, 13.671], ["Mo", 2.267, 0.779, 13.876], ["Mo", 1.864, 7.784, 14.649], ["Mo", -1.101, 14.889, 14.791], ["Mo", 0.335, 5.639, 14.996], ["Mo", 0.582, 12.706, 15.545], ["Mo", 2.085, 3.523, 15.65], ["Mo", 2.113, 10.512, 16.027], ["Mo", 0.54, 1.373, 16.219], ["Mo", 0.437, 8.417, 16.665], ["Mo", 0.524, 15.497, 16.878], ["Mo", 2.015, 6.23, 17.235], ["Mo", -1.044, 13.318, 17.583], ["Mo", 0.472, 4.116, 17.796], ["Mo", 0.508, 11.153, 18.179], ["Mo", 2.076, 1.99, 18.401], ["Mo", 2.059, 9.01, 18.782], ["Mo", -1.06, 16.086, 19.033], ["Mo", 0.478, 6.859, 19.366], ["Mo", 0.52, 13.942, 19.67], ["Mo", 2.063, 4.725, 19.968], ["Mo", -1.07, 11.779, 20.301], ["Mo", 0.494, 2.598, 20.57], ["Mo", 0.493, 9.627, 20.906], ["Mo", 2.08, 0.465, 21.183], ["Mo", 2.064, 7.481, 21.513], ["Mo", -1.072, 14.544, 21.811], ["Mo", 0.492, 5.343, 22.118], ["Mo", 0.503, 12.394, 22.426], ["Mo", 2.074, 3.206, 22.726]], "upper_crystal": {"fills_the_heights_above_A": 22.884, "vectors_A": [[-3.1508, 0.0, 0.0], [1.5754, -16.2196, 0.0], [0.0, 7.0387, 0.306]], "atoms_A": [["Mo", 0.498, 13.918, 19.671]]}}, "run_times": ["r²SCAN relaxation between two leads, in our DFT code (109 atoms): 21 s on one H200.", "r²SCAN transmission in our DFT code (161 atoms): 5,636 s on 32 vCPUs (AMD EPYC).", "PBEsol transmission in our DFT code (161 atoms): 4,394 s on 32 vCPUs (AMD EPYC).", "LAK transmission in our DFT code (161 atoms): 421 s on one H200."]}